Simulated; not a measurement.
{"formula": "NH4LaCl4", "space_group": "I4_1/a", "property": "band gap", "method": {"name": "HSE06, without phonons or spin–orbit coupling, but for the values that name the coupling", "program": "dft"}, "structure": {"origin_choice": 2, "cell": {"a": 7.209, "c": 13.753}, "sites": [["N", "4a", 0, 0.25, 0.125], ["H", "16f", 0.081, 0.1661, 0.1677], ["La", "4b", 0, 0.25, 0.625], ["Cl", "16f", 0.2218, -0.0048, 0.5046]], "relaxed_in": "r²SCAN", "starting_structure": "a calculated one from the Open Quantum Materials Database"}, "values": {"band_gap_eV": 5.67, "gap_type": "direct", "valence_top_at": "Γ", "conduction_bottom_at": "Γ", "least_direct_gap_eV": 5.67, "band_gap_with_spin_orbit_eV": 5.59}, "ground_state": {"method": "r²SCAN", "program": "dft", "energy_above_hull_meV_per_atom": 20, "band_gap_eV": 4.11, "magnetic_order": "none"}, "notes_on_the_results": {"notes": ["The gap with spin–orbit coupling is HSE06's, less the 0.08 eV that the coupling takes from the gap in r²SCAN on this structure."], "on_the_method": {"known_error": "In our tests on ten ionic halides to which it gave 4 to 6 eV, HSE06 was 1.1 to 2.6 eV narrower than the measured band gap."}}, "run_times": {"this_property": ["HSE06 single point with band energies (20 atoms, 16 k-points, bands at 2 k-points): 15 s on 16 vCPUs (Intel Xeon).", "r²SCAN+SOC single point with band energies (20 atoms, 32 k-points, with a search for the band edges over many further k-points): 11 s on 16 vCPUs (Intel Xeon).", "Together these used 6.9 vCPU-minutes.", "Of these, the runs added for a study of the band edges with spin–orbit coupling (methods run: r²SCAN+SOC) used 2.9 vCPU-minutes.", "A calculation may also rest on runs that weren't added for it."]}}